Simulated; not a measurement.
{"formula": "Ca7Ge3N2", "space_group": "Cmmm", "property": "Bader charges", "method": {"name": "r²SCAN, with Bader's analysis of the density", "program": "our DFT code", "known_error": "In our tests on over 100 crystals, our DFT code's and VASP's mean charges of an element differed by 0.01 e in the median, and by about 0.3 e at most, in perchlorates, where our DFT code's match a calculation with all the electrons."}, "notes": ["Sites are numbered by element in the order of the structure's list, and are given only where an element's atoms differ by 0.05 e or more.", "A Bader charge is not an oxidation state: in a salt it's usually smaller, and in an alloy it also counts how the atoms share the space.", "Our own script averages the atoms' charges, and gives any maximum of the density on a bond between two like atoms of a non-metal or metalloid to those atoms.", "Electrons between the atoms, as in an electride, count as an atom's unless the density has a maximum there."], "values": {"mean_charges_e": {"Ca": 1.35, "Ge": -1.78, "N": -2.05}, "charges_of_unlike_sites_e": {"Ge1": -2.52, "Ge2": -1.41}, "mean_basin_volumes_Å3": {"Ca": 14.6, "Ge": 41.8, "N": 19.4}}, "structure": {"cell": {"a": 4.721, "b": 23.521, "c": 4.799}, "sites": [["Ca", "2a", 0, 0, 0], ["Ca", "4i", 0, 0.2005, 0], ["Ca", "4i", 0, 0.4029, 0], ["Ca", "4j", 0, 0.0944, 0.5], ["Ge", "2c", 0.5, 0, 0.5], ["Ge", "4j", 0, 0.2862, 0.5], ["N", "4i", 0, 0.1044, 0]], "relaxed_in": "r²SCAN", "starting_structure": "a calculated one from the Alexandria database"}, "ground_state": {"method": "r²SCAN", "program": "our DFT code", "energy_above_hull_meV_per_atom": 0, "magnetic_order": "none"}, "run_times": {"this_property": ["Our DFT code, r²SCAN single point with Bader charges (12 atoms, 432 k-points): 12 s on 16 vCPUs (AMD EPYC)."]}}